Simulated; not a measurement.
{"formula": "SrMgP3O2N5", "space_group": "P2_1/c", "property": "point defect", "of": {"defect": "La on Sr's site"}, "method": {"name": "HSE06 supercell at one k-point, with the atoms held where r²SCAN left them after a search in PBEsol, and corrected for its size", "program": "VASP 6.6.1, with our DFT code for the band gap and the permittivities, and pydefect 0.10.1 for the correction"}, "notes": ["Charges from +1 to −3 were calculated, in a supercell of 96 atoms whose images lie 9.6 Å apart. There, at one mean-value k-point, away from Γ, VASP relaxed 19 defect structures with PBEsol, and then, with r²SCAN, the best at each charge that the defect held. A relaxation stops, often at its first step in the second functional, once it is predicted to gain under 4 meV more in the first or 8 meV in the second, and that gain is counted. One that runs out of steps may have up to 50 meV left. The size correction (after Kumagai and Oba) uses a static permittivity of 9.3 to 10.6 by axis.", "VASP then ran HSE06 on five of the defect's structures and on the perfect cell, with the atoms held. Those are the states that were stable in r²SCAN or might become so, with any other spin that lay lowest in PBEsol but that neither of the two could hold, and the hybrid hasn't tested any other charge. The valence-band top is the perfect cell's highest level, moved by r²SCAN's step from its k-point to the true top, and the gap of 5.6 eV is HSE06's by our DFT code.", "This La has its usual valence at a charge of +1, so at −2 and −3 the last electrons may be trapped on the host's atoms beside it. Only the nearest neighbours are listed, so longer bonds may be left out.", "The remaining notes are on the crystal's structure and ground state.", "The gap in r²SCAN is typically 20 to 30% too narrow, by our tests."], "caution": "Some of these results are doubtful; see the notes after them.", "values": {"host_band_gap_eV": 5.62, "stable_charges": null, "transition_levels": [{"charges": "+1/0", "above_valence_band_eV": null, "below_conduction_band_eV": null}, {"charges": "0/-1", "above_valence_band_eV": null, "below_conduction_band_eV": null}, {"charges": "-1/-2", "above_valence_band_eV": null, "below_conduction_band_eV": null}, {"charges": "-2/-3", "above_valence_band_eV": null, "below_conduction_band_eV": null}]}, "structure": {"cell": {"a": 6.942, "b": 6.622, "c": 13.954, "beta": 118.42}, "sites": [["Sr", "4e", 0.0188, 0.2457, 0.3935], ["Mg", "4e", 0.4797, 0.0065, 0.115], ["P", "4e", 0.2242, 0.2406, 0.7102], ["P", "4e", 0.2408, 0.7245, 0.9116], ["P", "4e", 0.4366, 0.5172, 0.1195], ["O", "4e", 0.2125, 0.0917, 0.1298], ["O", "4e", 0.2788, 0.55, 0.4502], ["N", "4e", 0.0142, 0.6997, 0.7992], ["N", "4e", 0.2295, 0.5822, 0.0029], ["N", "4e", 0.3243, 0.0239, 0.6971], ["N", "4e", 0.3911, 0.2046, 0.3381], ["N", "4e", 0.4478, 0.6889, 0.8898]], "relaxed_in": "r²SCAN", "starting_structure": "a calculated one from the Materials Project"}, "ground_state": {"method": "r²SCAN", "program": "our DFT code", "energy_above_hull_meV_per_atom": 0, "magnetic_order": "none"}, "notes_on_the_results": {"notes": ["The study in r²SCAN has these doubts. At a charge of 0 the electron settles on La, whose empty 4f levels r²SCAN puts too low, so that charge's energy and levels aren't settled. At a charge of −2 the electron settles on La, whose empty 4f levels r²SCAN puts too low, so that charge's energy and levels aren't settled. Whether a charge more negative than 0 is stable isn't known, since that turns on an energy that this method can't give. The hybrid ran only on its structures, so a level beside a charge of 0 and −2 isn't settled here either.", "As the Fermi level rises through the gap, the defect's charge seems to go from +1 to 0, then −1, then −2, then −3. (+1/0) isn't settled, and came out 4.52 eV above the valence-band top and 1.10 eV below the conduction-band bottom. (0/−1) isn't settled, and came out 4.56 eV above the valence-band top and 1.06 eV below the conduction-band bottom. (−1/−2) isn't settled, and came out 5.10 eV above the valence-band top and 0.52 eV below the conduction-band bottom. (−2/−3) isn't settled, and came out 5.42 eV above the valence-band top and 0.19 eV below the conduction-band bottom.", "Counting from the valence-band top, the study from r²SCAN's energies, in the same gap, has (+1/0) at 4.47 eV; (0/−1) at 4.49 eV; (−1/−2) at 5.09 eV; (−2/−3) at 5.42 eV. Not all of that study's levels are settled.", "At a charge of +1, it has 6 N at 2.55 to 3.06 Å and 3 O at 2.57 to 3.10 Å, where Sr had 3 O at 2.57 to 3.10 Å and 6 N at 2.61 to 3.22 Å. At a charge of 0, with one unpaired electron and 81% of the atoms' spin on one La, it has 5 N at 2.62 to 3.22 Å and 3 O at 2.66 to 3.11 Å, where Sr had 3 O at 2.57 to 3.10 Å and 5 N at 2.61 to 3.04 Å. At a charge of −1, it has 5 N at 2.48 to 3.04 Å and 3 O at 2.54 to 3.28 Å, where Sr had 3 O at 2.57 to 3.10 Å and 5 N at 2.61 to 3.04 Å, and lies 0.3 Å off the site, and one N atom has moved 0.7 Å away from the defect's site. At a charge of −2, with one unpaired electron and 82% of the atoms' spin on one La, it has 2 O at 2.62 to 2.74 Å and 5 N at 2.64 to 3.23 Å, where Sr had 3 O at 2.57 to 3.10 Å and 5 N at 2.61 to 3.04 Å (of which 1 O is now 3.39 Å away), and lies 0.3 Å off the site, and one O atom has moved 0.7 Å away from the defect's site. At a charge of −3, it has 4 N at 2.56 to 2.89 Å, 2 O at 2.67 to 2.85 Å and 1 P at 2.86 Å, where Sr had 3 O at 2.57 to 3.10 Å and 5 N at 2.61 to 3.04 Å (of which 1 O is now 3.48 Å away and 1 N is now 3.36 Å away), and lies 0.4 Å off the site, and one O atom has moved 0.8 Å away from the defect's site.", "Where La has a partly filled d or f shell, its levels are less sure, since its structures and spins come from semilocal functionals, and a hybrid too can misplace such a shell. That near the conduction-band bottom, and at so high a charge, (−2/−3) may not lie in the gap at all, given the error of the correction for the cell's size.", "HSE06 often makes so wide a gap too narrow, by a few tenths of an eV or, in the widest, by over 2 eV, so levels may lie further from one edge or both than is given, and one just inside the true gap may be missed."], "on_the_method": {"known_error": "Twenty donors' levels were 0.13 eV from measured ones on average, but the eight deeper than 0.1 eV were 0.3 off and the worst 1.2."}}, "run_times": {"this_property": ["Our DFT code, r²SCAN single point (48 atoms, 18 k-points): 12 s on 16 vCPUs (Intel Xeon).", "Our DFT code, HSE06 single point with band energies (48 atoms, 8 k-points, bands at 1 k-point): 92 s on 16 vCPUs (AMD EPYC).", "Our DFT code, r²SCAN single point with band energies (48 atoms, 36 k-points, bands at 4 k-points): 18 s on 16 vCPUs (Intel Xeon).", "Our DFT code, r²SCAN DFPT Γ-point phonons, permittivity and Born charges with their ground state (48 atoms, 18 k-points, further k-points of its own for the field's response): 2.3 min on 16 vCPUs (AMD EPYC).", "pydefect, finite-size charge corrections, 24 runs: 2 to 4 s each on 4 vCPUs (AMD EPYC), summing to 53 s.", "Its runs, timed or not, include those on the perfect crystal, and the semilocal search for the defect's structures."]}}